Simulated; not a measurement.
{"formula": "YTa2CrC4", "space_group": "Cmcm", "property": "altermagnetism and spin splitting", "method": {"name": "r²SCAN", "program": "dft", "known_error": "Its classing of a given order agreed with a second analysis for all 137 antiferromagnets in our tests, so it is as sure as the calculated order and structure."}, "notes": ["The values leave out spin–orbit coupling.", "The remaining notes are on the crystal's structure and ground state.", "r²SCAN puts the magnetic metals Cr, Fe and Co too low in energy beside many of their compounds, so one that has been made can seem unstable, most of all where that element is among its competing phases.", "r²SCAN can give a metal moments that are too large, or that the real one lacks, and can choose the wrong order."], "values": {"is_altermagnet": false, "largest_spin_moment_within_a_sphere_μB": 0.63}, "structure": {"cell": {"a": 3.202, "b": 11.041, "c": 10.956}, "sites": [["Y", "4c", 0, 0.1025, 0.25], ["Ta", "8f", 0, 0.37, 0.0417], ["Cr", "4c", 0, 0.8353, 0.25], ["C", "4a", 0, 0, 0], ["C", "4c", 0, 0.4295, 0.25], ["C", "8f", 0, 0.2639, 0.6159]], "relaxed_in": "r²SCAN", "starting_structure": "a calculated one from the Alexandria database"}, "ground_state": {"method": "r²SCAN", "program": "dft", "energy_above_hull_meV_per_atom": 51, "magnetic_order": "antiferromagnetic"}, "notes_on_the_results": {"notes": ["In the calculated order, spins are parallel out to 5.75 Å, and opposed in all of the Cr–Cr pairs at 6.01 Å and in none at 6.40 Å. The real crystal's pattern can be another.", "It isn't an altermagnet, since an inversion takes one spin's atoms to the other's, which makes the two spins' bands the same at every k-point. None of the orders that were searched is one."]}}